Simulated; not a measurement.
{"formula": "CsKPtSe2", "space_group": "Imm2", "property": "spin–orbit splittings at the band edges", "method": {"name": "r²SCAN with spin–orbit coupling", "program": "dft", "known_error": "In our tests on 11 semiconductors with no atom heavier than tellurium, r²SCAN's split-off energies were typically 5% under the measured ones (in Carrier and Wei, arXiv:cond-mat/0403409), while its gaps are usually too narrow, and its spin splittings have had only one test against measurement (Sakano et al., arXiv:1205.3005)."}, "notes": ["The bands, and so the gap, were made self-consistent with spin–orbit coupling, with no atom moved.", "Coordinates of k are in the reciprocal axes of the conventional cell.", "The remaining notes are on the crystal's structure and ground state.", "The gap in r²SCAN+rVV10 is typically 20 to 30% too narrow, by our tests."], "values": {"r²SCAN_gap_without_the_coupling_eV": 1.26, "r²SCAN_gap_with_the_coupling_eV": 1.23, "valence_top_at": "near k = (0, 0.03, 0)", "conduction_bottom_at": "near k = (0.26, 0.5, 0)", "valence_spin_splitting_meV": 6, "valence_spin_splitting_coefficient_α_eV_Å": 0.14, "conduction_spin_splitting_meV": 16}, "structure": {"cell": {"a": 3.792, "b": 7.657, "c": 10.147}, "sites": [["Cs", "2a", 0, 0, 0], ["K", "2a", 0, 0, 0.3956], ["Pt", "2b", 0, 0.5, 0.1911], ["Se", "4d", 0, 0.2114, 0.6912]], "relaxed_in": "r²SCAN+rVV10", "starting_structure": "a calculated one from the Open Quantum Materials Database"}, "ground_state": {"method": "r²SCAN+rVV10", "program": "dft", "energy_above_hull_meV_per_atom": 27, "magnetic_order": "none"}, "notes_on_the_results": {"notes": ["Without the coupling, neither edge is a threefold level that lies clear of the other bands, so no split-off energy is given.", "Spins at the valence edge: the band's two branches lie 6.4 meV apart. The edge lies 0.023 Å⁻¹ from Γ, where time reversal makes them meet, and under 1 meV higher than the band there. Near Γ they part by 2αk, with a linear coefficient α of 0.14 eV Å along [0 1 0] and next to nothing across it. The spins keep mostly to one axis, along [1 0 0]. Their component along it makes up 98% of their squared length, with each direction of k weighted by its splitting squared. Rashba's pattern makes up 64% of the spins' squared length, with the same weights.", "Spins at the conduction edge: the band's two branches lie 16 meV apart. The edge is a valley away from the k-points at which time reversal makes them meet, so it has no linear coefficient. Of such points the band comes nearest to the edge at the zone-boundary point k = (0.5, 0.5, 0), 361 meV higher, near which its branches part by 2αk, with α of 0.05 eV Å along [2 −1 0], under 0.05 along [2 1 0], and next to nothing at right angles to both."]}, "run_times": {"this_property": ["r²SCAN single point, 2 runs (5 atoms): 9 s (72 k-points) and 20 s (288 k-points) on 4 vCPUs (Intel Xeon).", "r²SCAN single point with band energies, 3 runs (5 atoms, 72 k-points): from 8 s (bands at 15 k-points) to 10 s (bands at 78 k-points) on 4 vCPUs (Intel Xeon), summing to 27 s.", "r²SCAN+SOC single point with band energies (5 atoms, 72 k-points, with a search for the band edges over many further k-points): 9 s on 16 vCPUs (AMD EPYC).", "Together these used 6.1 vCPU-minutes."]}}